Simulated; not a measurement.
{"subject": "Diffusion of one Au adatom on Au(111) under 3% of biaxial compression", "series": ["Adatoms on Au(111) under 3% of biaxial compression, in which the adatom changes", "Au adatoms on Au(111), under strain, in which the biaxial strain changes"], "substrate": "The cell has Au₆₄ and one adatom, in 11.25 × 11.25 Å at 60°, and is 22.6 Å high. It was cut from the fcc crystal (a = 4.101 Å in r²SCAN+rVV10), with close-packed rows along x, and its lowest 32 atoms are held. The clean slab was relaxed in each semilocal method, also from one random shake, which found nothing lower by over 0.02 eV. No other reconstruction was tried, whatever the real face does.", "method": {"r²SCAN+rVV10": "Plane-wave PAW in the DFT code, with a cutoff of 450 eV (the middle of a smooth one), 3 × 3 k-points centred on Γ, Gaussian smearing of 0.15 eV extrapolated to zero, and a dipole correction. Sites and saddles were run without spin, unless a test of each found a lower magnetic state. Each site and saddle is converged to 0.03 eV/Å on DFT's own forces, and each saddle's DFT curvature along its path is negative or nearly zero, unless a doubt says otherwise. Forces had an SCF tolerance of 1e-6 eV an atom, which is looser than the default. Each energy had the default, and the program's search for lower electronic states.", "PBEsol": "Converged in the same way at its own lattice constant (-0.4%), with a cutoff of 420 eV. Its points began at r²SCAN+rVV10's, and it had no search of its own for other sites or paths.", "RPBE": "Converged in the same way at its own lattice constant (+2.4%), with a cutoff of 420 eV. Its points began at r²SCAN+rVV10's, and it had no search of its own for other sites or paths.", "search": "The learned potential PET-MAD-S v1.6.0, corrected to this case's 9 r²SCAN+rVV10 points, proposed the structures. From 6 unlike places it found 2 sites and traced 1 path between sites, and 4 exchanges with one surface atom, of which DFT followed the lowest if it came within about 0.6 eV of the hops. Every energy here is DFT's, but which sites a saddle joins, and the stability of each point in other directions, rest on that corrected potential.", "left_out": "The energies have no zero-point or thermal part, and no spin–orbit coupling. The cell is neutral, and the surface has no defects but those named."}, "known_errors": ["No measurement on a strained, capped, alloyed or partly covered metal was compared. Against 87 measured barriers on flat faces, mostly of metals, r²SCAN+rVV10's median error is 26% (0.08 eV), more often too high than too low, which misses our mark of 20%. Between cases that share an adatom or a substrate and differ by over 0.1 eV, it has the right order in 169 of 186 pairs, with a mean error of 47% of the mean difference. The measurements have errors too, and those of different laboratories sometimes differ severalfold. On the 67 that all three have, the median errors are 25% in r²SCAN+rVV10, 26% in PBEsol and 19% in RPBE.", "Against 26 measured adsorption energies of metal atoms, nearly all on metals, r²SCAN+rVV10's median error is 26% (0.53 eV; always guessing the measured median gives 15%), and it binds too strongly in 21. That misses our mark of 10%.", "A harder search from other starts, begun on another potential, was made for 24 random cases of this sort. It changed none of 31 barriers by over 0.03 eV, and 2 more had a value in only one of the searches. Rearranged structures are only met by chance, and it met one over 0.1 eV below the usual search's lowest in 1 of those cases. In one its lowest site was 1.6 eV (20%) higher.", "In 15 random cases on flat metals, two more layers with a finer k-mesh and more vacuum changed barriers by a mean of 0.01 eV (2% of their mean size) and at most 0.03 eV, and adsorption energies by a mean of 0.04 eV (1% or less of their mean size) and at most 0.14 eV. In 1 case the larger cell gave no barrier. In one more the two cells' lowest sites were unlike structures, 2.8 eV apart.", "In 11 random cases on flat metals, a wider cell changed barriers by a mean of 0.01 eV (3% of their mean size) and at most 0.07 eV, and adsorption energies by a mean of 0.04 eV (1% of their mean size) and at most 0.11 eV. In one more the two cells' lowest sites were unlike structures, 1.1 eV apart."], "meanings": "An adsorption energy is from the clean slab and the free atom, and is negative where the atom binds. A barrier for hopping is the highest saddle on the lowest route that was found from the adatom's lowest site to a copy of it, less that site's energy. A structure counts as rearranged, and not as a site, if an atom of the slab has left its place, or if the adatom lies over 2 Å below where it would touch the slab from above (by covalent radii).", "energies_eV": {"barrier for hopping, in the easiest direction": {"r²SCAN+rVV10": 0.061, "PBEsol": 0.086, "RPBE": 0.06}, "adsorption energy": {"r²SCAN+rVV10": -2.855, "PBEsol": -2.734, "RPBE": -1.881}}, "agreement_between_methods": ["The barrier for hopping spans 0.026 eV among these 3 methods, or 38% of their mean size.", "The adsorption energy spans 0.974 eV among these 3 methods, or 39% of their mean size.", "They agree on the sign of each energy that more than one of them gives."], "rates_per_second": {"about": "At 25, 100, 250 and 400 °C, for crossing one copy of that saddle from the site that its barrier counts from, by transition-state theory with no tunnelling or recrossing. Every method takes r²SCAN+rVV10's prefactors, which treat the adatom alone, on a held slab, as a quantum harmonic oscillator. The prefactors haven't been checked against measurements, and an error of 0.1 eV in a barrier changes a rate 49-fold at 25 °C and 5.6-fold at 400 °C.", "hopping, in the easiest direction": {"prefactor": "1.2e12, 1.2e12, 1.2e12, 1.2e12 (from vibrations of 1.6, 1.6 and 3.4 THz at the site, and 2.0 and 3.4 THz across the saddle)", "note": "The barrier is under 3 kT from 25 °C in r²SCAN+rVV10 and RPBE, and from 100 °C in PBEsol. The motion is then no longer by separate hops, and the rate is only a scale.", "r²SCAN+rVV10": "1.1e11, 1.8e11, 3.1e11, 4.3e11", "PBEsol": "4.3e10, 8.4e10, 1.8e11, 2.8e11", "RPBE": "1.2e11, 1.9e11, 3.2e11, 4.3e11", "fastest_over_slowest": "2.8, 2.2, 1.8, 1.6"}}, "routes_in_r²SCAN+rVV10": {"barrier for hopping, in the easiest direction": "Routes of this height span the whole plane. On the corrected potential one of them has 2 moves, of 1.6 and 1.6 Å, and advances by (-1.4, -2.4) Å."}, "sites_and_saddles_in_r²SCAN+rVV10": {"lowest site": {"place": "an fcc hollow (above no atom of the second layer)", "nearest_neighbours_A": "3 Au at 2.70", "height_over_the_clean_slab's_outermost_atom_A": 2.05, "most_displaced_atom_of_the_slab": "Au, by 0.08 Å", "adatom's_Bader_charge_e": -0.05, "adatom's_Hirshfeld_moment_muB": 0.0, "change_in_the_work_function_eV": -0.24, "atoms_around_the_adatom_A": "Au 0.00 0.00 0.00; Au -1.46 -0.84 -2.11; Au 0.00 1.68 -2.11; Au 1.45 -0.84 -2.11; Au 2.83 1.63 -2.06; Au -2.83 1.63 -2.07; Au 0.00 -3.27 -2.06"}, "saddle of the hop": {"energy_over_the_lowest_site_eV": 0.061, "place": "a bridge", "nearest_neighbours_A": "2 Au at 2.65, 1 Au at 3.03, 1 Au at 3.06", "height_over_the_clean_slab's_outermost_atom_A": 2.02, "most_displaced_atom_of_the_slab": "Au, by 0.19 Å", "adatom's_Bader_charge_e": -0.05, "adatom's_Hirshfeld_moment_muB": 0.0, "change_in_the_work_function_eV": -0.23, "adatom's_rough_share_of_the_motion_along_the_path": 0.92, "atoms_around_the_adatom_A": "Au 0.00 0.00 0.00; Au 0.73 -1.31 -2.19; Au -0.77 1.29 -2.19; Au 2.06 1.19 -1.87; Au -2.10 -1.21 -1.86; Au 3.53 -1.24 -2.01; Au 0.69 3.68 -2.01; Au -0.74 -3.70 -2.03; Au -3.57 1.21 -2.03"}, "other site 1": {"energy_over_the_lowest_site_eV": 0.009, "place": "an hcp hollow (above an atom of the second layer)", "nearest_neighbours_A": "3 Au at 2.71", "height_over_the_clean_slab's_outermost_atom_A": 2.07, "most_displaced_atom_of_the_slab": "Au, by 0.08 Å", "adatom's_Bader_charge_e": -0.05, "adatom's_Hirshfeld_moment_muB": 0.0, "change_in_the_work_function_eV": -0.24, "atoms_around_the_adatom_A": "Au 0.00 0.00 0.00; Au 1.45 0.83 -2.13; Au -1.45 0.83 -2.13; Au 0.00 -1.68 -2.12; Au 0.00 3.27 -2.07; Au 2.83 -1.64 -2.07; Au -2.84 -1.64 -2.07"}}, "clean_surface": {"work_function_eV": {"r²SCAN+rVV10": 5.29, "PBEsol": 5.27, "RPBE": 5.06}, "top_layer's_d_band_centre_from_the_Fermi_level_eV": {"r²SCAN+rVV10": {"Au": -3.7}}}, "free_atom": {"moment_muB": {"r²SCAN+rVV10": 1.0, "PBEsol": 1.0, "RPBE": 1.0}}, "run_times": ["r²SCAN+rVV10 relaxation of a bulk metal in the DFT code (1 atoms): 8 s on 8 vCPUs (AMD EPYC).", "r²SCAN+rVV10 relaxation of a clean slab (64 atoms): 347 s on 16 vCPUs (AMD EPYC).", "search for sites and paths on the learned potential PET-MAD-S v1.6.0 (65 atoms): 132 s on 8 vCPUs (Intel Xeon).", "r²SCAN+rVV10 single points that steer the search in the DFT code, 2 runs (65 atoms): 70 to 250 s each on 16 vCPUs (Intel Xeon, Intel Xeon 6975P-C).", "search for sites and paths on the learned potential PET-MAD-S v1.6.0, corrected to the DFT points so far, 2 runs (65 atoms): 150 to 168 s each on 8 vCPUs (AMD EPYC).", "r²SCAN+rVV10 points that settle a minimum, and its search for lower states, in the DFT code, 2 runs (65 atoms): 819 to 942 s each on 16 vCPUs (AMD EPYC 9755).", "r²SCAN+rVV10 points that settle a saddle, and its search for lower states, in the DFT code (65 atoms): 747 s on 16 vCPUs (AMD EPYC 9755).", "r²SCAN+rVV10 single point of a clean slab, with the search for lower states, in the DFT code (64 atoms): 817 s on 16 vCPUs (AMD EPYC 9755).", "r²SCAN+rVV10 states of a free atom in the DFT code (1 atoms): 21 s on 8 vCPUs (AMD EPYC).", "r²SCAN+rVV10 single points for the adatom's vibrations in the DFT code, 2 runs (65 atoms): 330 to 664 s each on 16 vCPUs (Intel Xeon).", "PBEsol relaxation of a bulk metal in the DFT code (1 atoms): 7 s on 8 vCPUs (AMD EPYC).", "PBEsol relaxation of a clean slab, 2 runs (64 atoms): 80 to 748 s each on 16 vCPUs (Intel Xeon).", "PBEsol single point of a clean slab, with the search for lower states, in the DFT code (64 atoms): 280 s on 16 vCPUs (AMD EPYC).", "PBEsol states of a free atom in the DFT code (1 atoms): 10 s on 8 vCPUs (AMD EPYC).", "PBEsol points that settle a minimum, and its search for lower states, in the DFT code, 2 runs (65 atoms): 388 to 645 s each on 16 vCPUs (Intel Xeon).", "PBEsol points that settle a saddle, and its search for lower states, in the DFT code (65 atoms): 201 s on 16 vCPUs (AMD EPYC).", "RPBE relaxation of a bulk metal in the DFT code (1 atoms): 7 s on 8 vCPUs (AMD EPYC).", "RPBE relaxation of a clean slab, 2 runs (64 atoms): 30 to 313 s each on 16 vCPUs (Intel Xeon).", "RPBE single point of a clean slab, with the search for lower states, in the DFT code (64 atoms): 246 s on 16 vCPUs (Intel Xeon).", "RPBE states of a free atom in the DFT code (1 atoms): 9 s on 8 vCPUs (AMD EPYC).", "RPBE points that settle a minimum, and its search for lower states, in the DFT code, 2 runs (65 atoms): 223 to 297 s each on 16 vCPUs (AMD EPYC, Intel Xeon 6975P-C).", "RPBE points that settle a saddle, and its search for lower states, in the DFT code (65 atoms): 638 s on 16 vCPUs (Intel Xeon)."]}